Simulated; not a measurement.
{"formula": "Y2RuGa3", "space_group": "R-3m", "property": "Bader charges", "method": {"name": "r²SCAN, with Bader's analysis of the density", "program": "our DFT code", "known_error": "In our tests on over 100 crystals, our DFT code's and VASP's mean charges of an element differed by 0.01 e in the median, and by about 0.3 e at most, in perchlorates, where our DFT code's match a calculation with all the electrons."}, "notes": ["A Bader charge is not an oxidation state: in a salt it's usually smaller, and in an alloy it also counts how the atoms share the space.", "Our own script averages the atoms' charges, and gives any maximum of the density on a bond between two like atoms of a non-metal or metalloid to those atoms.", "Electrons between the atoms, as in an electride, count as an atom's unless the density has a maximum there."], "structure": {"cell": {"a": 5.425, "c": 13.077}, "sites": [["Y", "6c", 0, 0, 0.3735], ["Ru", "3a", 0, 0, 0], ["Ga", "9d", 0.5, 0, 0.5]], "relaxed_in": "r²SCAN", "starting_structure": "a calculated one from the Alexandria database"}, "values": {"mean_charges_e": {"Y": 1.52, "Ru": -1.15, "Ga": -0.63}, "mean_basin_volumes_Å3": {"Y": 15.8, "Ru": 22.4, "Ga": 19.1}}, "ground_state": {"method": "r²SCAN", "program": "our DFT code", "energy_above_hull_meV_per_atom": 67, "magnetic_order": "none"}, "notes_on_the_results": {"notes": ["The remaining notes are on the crystal's structure and ground state.", "The crystal lies 67 meV per atom above another structure of this formula, one from Alexandria in space group P6_3/mmc."]}, "run_times": {"this_property": ["Our DFT code, r²SCAN single point with Bader charges (6 atoms, 9×9×9 k-mesh): 26 s on 4 vCPUs (Intel Xeon)."]}}